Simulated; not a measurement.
{"formula": "SrCaAu", "space_group": "I4mm", "property": "Bader charges", "method": {"name": "r²SCAN, with Bader's analysis of the density", "program": "our DFT code", "known_error": "In our tests on over 100 crystals, our DFT code's and VASP's mean charges of an element differed by 0.01 e in the median, and by about 0.3 e at most, in perchlorates, where our DFT code's match a calculation with all the electrons."}, "notes": ["A Bader charge is not an oxidation state: in a salt it's usually smaller, and in an alloy it also counts how the atoms share the space.", "Our own script averages the atoms' charges, and gives any maximum of the density on a bond between two like atoms of a non-metal or metalloid to those atoms.", "Electrons between the atoms, as in an electride, count as an atom's unless the density has a maximum there.", "The values leave out spin–orbit coupling."], "structure": {"cell": {"a": 3.774, "c": 13.693}, "sites": [["Sr", "2a", 0, 0, 0], ["Ca", "2a", 0, 0, 0.258], ["Au", "2a", 0, 0, 0.64]], "relaxed_in": "r²SCAN", "starting_structure": "a calculated one from the Alexandria database"}, "values": {"mean_charges_e": {"Sr": 1.13, "Ca": 0.86, "Au": -1.99}, "mean_basin_volumes_Å3": {"Sr": 25.5, "Ca": 27.1, "Au": 45.0}}, "ground_state": {"method": "r²SCAN", "program": "our DFT code", "energy_above_hull_meV_per_atom": 67, "magnetic_order": "none"}, "notes_on_the_results": {"notes": ["The remaining notes are on the crystal's structure and ground state.", "The crystal lies 67 meV per atom above another structure of this formula, one from Alexandria in space group Pbca."]}, "run_times": {"this_property": ["Our DFT code, r²SCAN single point with Bader charges (3 atoms, 2,352 k-points): 33 s on 4 vCPUs (Intel Xeon)."]}}